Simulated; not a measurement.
{"formula": "RbK(BH4)2", "space_group": "R-3m", "property": "orbital make-up of the electronic states", "method": {"name": "r²SCAN, with Löwdin's projections of the states", "program": "our DFT code", "known_error": "In our tests on 61 crystals, our DFT code and VASP agreed within 0.05 eV on a centre and 1 point on a share nine times in ten, but another choice of orbitals often changes a share by 10 to 60% of itself, and typically moves a centre by 0.1 eV, or by 0.3 for an early metal's d and 0.7 for a metal's p."}, "notes": ["Our DFT code projects the states on free atoms' orbitals, made orthogonal by Löwdin's method, and our own script averages over energy, so counts and shares are approximate.", "A shell's centre is the mean energy of the middle 80% of its filled states, over all its element's atoms, and its marks are the means around their 10% and 90% points. Its count includes its share of the bonds, so a formally empty shell has one too.", "Energies are from the valence-band top, and states are counted down to −12 eV, or −17 for Rb 4p, K 3p and B 2p. A shell may have gaps between its marks, so its centre is a mean and needn't be a level. Weight in a distant band can pull a mark far out, and the centre too.", "The shares of the highest filled and the lowest empty state are means over any states that are degenerate with them. Those within 0.3 eV can differ, since a flatter band nearby can outweigh that state.", "These states are calculated without spin–orbit coupling, which would split Rb 4p.", "The remaining notes are on the crystal's structure and ground state.", "The gap in r²SCAN is typically 20 to 30% too narrow, by our tests."], "caution": "Some of these results are doubtful; see the notes after them.", "structure": {"cell": {"a": 4.841, "c": 22.792}, "sites": [["Rb", "3a", 0, 0, 0], ["K", "3b", 0, 0, 0.5], ["B", "6c", 0, 0, 0.2447], ["H", "6c", 0, 0, 0.1909], ["H", "18h", 0.1375, 0.8625, 0.2628]], "relaxed_in": "r²SCAN", "starting_structure": "a calculated one, made by putting other elements into a structure from the Materials Project or the Crystallography Open Database and relaxing it with the learned potential PET-OMat"}, "values": {"filled_shells": {"Rb 4p": {"electrons_per_atom": 6.0, "centre_eV": -8.06, "lower_mark_eV": -8.2, "upper_mark_eV": -7.6}, "K 3p": {"electrons_per_atom": 6.0, "centre_eV": -10.73, "lower_mark_eV": -10.8, "upper_mark_eV": -10.7}, "B 2p": {"electrons_per_atom": 2.9, "centre_eV": -0.48, "lower_mark_eV": -1.0, "upper_mark_eV": -0.1}, "H 1s": {"electrons_per_atom": 1.0, "centre_eV": -1.64, "lower_mark_eV": -5.8, "upper_mark_eV": -0.2}}, "shares_within_0.3_eV_of_the_valence_band_top_percent": {"H 1s": 51, "B 2p": 48, "the rest": 2}, "shares_within_0.3_eV_of_the_conduction_band_bottom_percent": {"B 2p": 28, "H 1s": 22, "the rest": 49}, "shares_of_the_highest_filled_state_percent": {"H 1s": 53, "B 2p": 46, "the rest": 2}, "shares_of_the_lowest_empty_state_percent": {"B 2p": 29, "H 1s": 23, "the rest": 48}}, "ground_state": {"method": "r²SCAN", "program": "our DFT code", "energy_above_hull_meV_per_atom": 1, "magnetic_order": "none"}, "notes_on_the_results": {"notes": ["The highest energy at which Rb 4p holds most of the states is −7.92 eV, and the next band begins 1.75 eV above that. The highest energy at which K 3p holds most of the states is −10.67 eV, and the next band begins 2.40 eV above that.", "The rest of the states lies in shells that aren't named, such as most elements' outer s, or in no orbital, as between the atoms. At the conduction-band bottom it is so large that the named shells are a poor description. Most metals' empty p shells aren't projected on, so their neighbours' counts and shares take in part of that weight."]}, "run_times": {"this_property": ["Our DFT code, r²SCAN single point with density of states (12 atoms, 6×6×6 k-mesh, 14×14×14 k-mesh for the density of states): 6 s on 16 vCPUs (AMD EPYC)."]}}